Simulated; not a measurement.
{"material": "amorphous Si₀.₉Al₀.₁O₁.₁₉N₀.₅₁ on 4H-SiC", "family": "amorphous insulators on GaN and silicon carbide", "design": {"channel": "4H-SiC", "host": "Si", "guest": "Al", "share": 0.1, "nitrogen": 0.3}, "what": "one periodic stack of amorphous Si₀.₉Al₀.₁O₁.₁₉N₀.₅₁ and 4H-SiC(0001), with two interfaces", "formula": "Al4C120H24N24O56Si157", "method": "Quenched from the melt with the learned potential PET-MAD, and partly relaxed in r²SCAN with the channel's inner planes held. The barriers use this stack's line-up, HSE06 edges for the channel, and dielectric-dependent PBE0 edges for the vibrating glass. The channel is two mirrored halves, whose backs are capped with hydrogen and face each other across a gap.", "check_against_measurements": {"summary": "Barriers for holes were compared with 18 photoemission values from three groups, mostly of simple oxides on GaN. A change of insulator within one group's values was 0.63 eV off, against 1.03 eV for predicting no change, but among the metal oxides alone it was hardly better than predicting no change. Barriers for electrons failed the same check (1.6 eV off, no better than no change), and oxynitrides, the interface's own dipole and the other properties are unchecked.", "properties": {"barrier for holes": {"bar": "missed, with an error in a change of 0.63 eV, where 0.5 was allowed and predicting no change gives 1.03", "least_change_taken_as_resolved": "0.65 eV"}}, "failed": {"barrier for electrons": "an error in a change of 1.63 eV, against a bar of 0.50 and 1.60 for predicting no change"}}, "known_limit": "Against 12 measured cases on GaN and SiC, ten of this method's conduction edges were within about 0.8 eV, as often high as low. MgO's was about 3 eV too low, and that of an oxide of Al and Ti 1.5 eV too high. So a change in the barrier for electrons between insulators was no better than predicting none.", "caveats": ["By our own rule, a cell is partly crystallised if its cations' strongest Bragg peak is over half a perfect crystal's. Glassy ones have 0.15 to 0.4 of it, and some lie between.", "The hybrid's gaps of these glasses can miss those of real films by about 2 eV either way. Silica's is 9.9 eV against a measured 8.9 (Afanas'ev and Stesmans, 2000), and MgO's barriers on GaN are 2.3 eV for holes and 0.1 for electrons, against a measured 1.2 and 2.8 (Supardan and colleagues, 2019)."], "against_photoemission": "This very pair wasn't compared. In the check's SiO₂ on 4H-SiC, the insulator's conduction edge over the channel's valence edge is 0.13 eV above one group's measured value, and the barrier for holes is 0.88 eV above one group's measured value. Nitrogen moves the valence edge, and this design may miss by another amount.", "quench_ps": 13.8, "partly_crystallised": false, "strongest_bragg_peak_of_the_cations": 0.297, "barriers_ev": {"electrons": 2.48, "holes": 1.49}, "r2scan_gap_at_one_k_point_ev": 0.132, "largest_force_left_ev_angstrom": 0.055, "structure_from_learned_potential": {"lattice_angstrom": [[9.228, 5.328, 0.0], [-9.228, 5.328, 0.0], [0.0, 0.0, 45.997]], "sites_fractional": [["Si", 0.0012, 0.5045, 0.5952], ["Si", 0.1657, 0.8419, 0.5983], ["Si", 0.9988, 0.0046, 0.5956], ["Si", 0.1688, 0.3379, 0.5955], ["Si", 0.3418, 0.6953, 0.5948], ["Si", 0.3429, 0.1758, 0.6022], ["Si", 0.5083, 0.5164, 0.5984], ["Si", 0.6679, 0.8372, 0.5918], ["Si", 0.4844, 0.9757, 0.5958], ["Si", 0.6698, 0.3377, 0.5971], ["Si", 0.835, 0.6714, 0.5949], ["Si", 0.834, 0.1711, 0.5967], ["C", 0.1647, 0.6738, 0.5829], ["C", 0.3338, 0.007, 0.5844], ["C", 0.1725, 0.1707, 0.5842], ["C", 0.3362, 0.5124, 0.5859], ["C", 0.5071, 0.8362, 0.5768], ["C", 0.5027, 0.3418, 0.5851], ["C", 0.6695, 0.6711, 0.5804], ["C", 0.8363, 0.0077, 0.5818], ["C", 0.6609, 0.1622, 0.5855], ["C", 0.8345, 0.5022, 0.5813], ["C", 0.0008, 0.8399, 0.5825], ["C", 0.0017, 0.3366, 0.5819], ["Si", 0.166, 0.6683, 0.5413], ["Si", 0.3334, 0.0022, 0.5422], ["Si", 0.1684, 0.1667, 0.5419], ["Si", 0.3343, 0.5028, 0.5421], ["Si", 0.5008, 0.8338, 0.5383], ["Si", 0.5003, 0.3348, 0.5425], ["Si", 0.6666, 0.6663, 0.5404], ["Si", 0.8342, 0.0019, 0.5407], ["Si", 0.6651, 0.1653, 0.5422], ["Si", 0.8332, 0.5002, 0.5409], ["Si", 0.0003, 0.8346, 0.5412], ["Si", 0.0001, 0.3335, 0.5409], ["C", 0.1667, 0.5, 0.5275], ["C", 0.3333, 0.8333, 0.5275], ["C", 0.1667, 1.0, 0.5275], ["C", 0.3333, 0.3333, 0.5275], ["C", 0.5, 0.6667, 0.5275], ["C", 0.5, 0.1667, 0.5275], ["C", 0.6667, 0.5, 0.5275], ["C", 0.8333, 0.8333, 0.5275], ["C", 0.6667, 1.0, 0.5275], ["C", 0.8333, 0.3333, 0.5275], ["C", 0.0, 0.6667, 0.5275], ["C", 0.0, 0.1667, 0.5275], ["Si", 0.1667, 0.5, 0.4863], ["Si", 0.3333, 0.8333, 0.4863], ["Si", 0.1667, 1.0, 0.4863], ["Si", 0.3333, 0.3333, 0.4863], ["Si", 0.5, 0.6667, 0.4863], ["Si", 0.5, 0.1667, 0.4863], ["Si", 0.6667, 0.5, 0.4863], ["Si", 0.8333, 0.8333, 0.4863], ["Si", 0.6667, 1.0, 0.4863], ["Si", 0.8333, 0.3333, 0.4863], ["Si", 0.0, 0.6667, 0.4863], ["Si", 0.0, 0.1667, 0.4863], ["C", 0.1667, 0.6667, 0.4726], ["C", 0.3333, 0.0, 0.4726], ["C", 0.1667, 0.1667, 0.4726], ["C", 0.3333, 0.5, 0.4726], ["C", 0.5, 0.8333, 0.4726], ["C", 0.5, 0.3333, 0.4726], ["C", 0.6667, 0.6667, 0.4726], ["C", 0.8333, 0.0, 0.4726], ["C", 0.6667, 0.1667, 0.4726], ["C", 0.8333, 0.5, 0.4726], ["C", 0.0, 0.8333, 0.4726], ["C", 0.0, 0.3333, 0.4726], ["Si", 0.1667, 0.6667, 0.4315], ["Si", 0.3333, 0.0, 0.4315], ["Si", 0.1667, 0.1667, 0.4315], ["Si", 0.3333, 0.5, 0.4315], ["Si", 0.5, 0.8333, 0.4315], ["Si", 0.5, 0.3333, 0.4315], ["Si", 0.6667, 0.6667, 0.4315], ["Si", 0.8333, 0.0, 0.4315], ["Si", 0.6667, 0.1667, 0.4315], ["Si", 0.8333, 0.5, 0.4315], ["Si", 0.0, 0.8333, 0.4315], ["Si", 0.0, 0.3333, 0.4315], ["C", 1.0, 0.5, 0.418], ["C", 0.1667, 0.8333, 0.418], ["C", 0.0, 0.0, 0.418], ["C", 0.1667, 0.3333, 0.418], ["C", 0.3333, 0.6667, 0.418], ["C", 0.3333, 0.1667, 0.418], ["C", 0.5, 0.5, 0.418], ["C", 0.6667, 0.8333, 0.418], ["C", 0.5, 1.0, 0.418], ["C", 0.6667, 0.3333, 0.418], ["C", 0.8333, 0.6667, 0.418], ["C", 0.8333, 0.1667, 0.418], ["Si", 1.0, 0.5, 0.3768], ["Si", 0.1667, 0.8333, 0.3768], ["Si", 0.0, 0.0, 0.3768], ["Si", 0.1667, 0.3333, 0.3768], ["Si", 0.3333, 0.6667, 0.3768], ["Si", 0.3333, 0.1667, 0.3768], ["Si", 0.5, 0.5, 0.3768], ["Si", 0.6667, 0.8333, 0.3768], ["Si", 0.5, 1.0, 0.3768], ["Si", 0.6667, 0.3333, 0.3768], ["Si", 0.8333, 0.6667, 0.3768], ["Si", 0.8333, 0.1667, 0.3768], ["C", 0.1667, 0.6667, 0.3631], ["C", 0.3333, 0.0, 0.3631], ["C", 0.1667, 0.1667, 0.3631], ["C", 0.3333, 0.5, 0.3631], ["C", 0.5, 0.8333, 0.3631], ["C", 0.5, 0.3333, 0.3631], ["C", 0.6667, 0.6667, 0.3631], ["C", 0.8333, 0.0, 0.3631], ["C", 0.6667, 0.1667, 0.3631], ["C", 0.8333, 0.5, 0.3631], ["C", 0.0, 0.8333, 0.3631], ["C", 0.0, 0.3333, 0.3631], ["H", 0.1667, 0.6667, 0.3398], ["H", 0.3333, 0.0, 0.3398], ["H", 0.1667, 0.1667, 0.3398], ["H", 0.3333, 0.5, 0.3398], ["H", 0.5, 0.8333, 0.3398], ["H", 0.5, 0.3333, 0.3398], ["H", 0.6667, 0.6667, 0.3398], ["H", 0.8333, 0.0, 0.3398], ["H", 0.6667, 0.1667, 0.3398], ["H", 0.8333, 0.5, 0.3398], ["H", 0.0, 0.8333, 0.3398], ["H", 0.0, 0.3333, 0.3398], ["Si", 0.9969, 0.4932, 0.0016], ["Si", 0.1679, 0.8288, 0.9995], ["Si", 0.004, 1.0, 0.9994], ["Si", 0.1686, 0.34, 0.0], ["Si", 0.339, 0.6749, 0.0021], ["Si", 0.3304, 0.1652, 0.0022], ["Si", 0.4936, 0.4996, 0.0012], ["Si", 0.6708, 0.8348, 0.9993], ["Si", 0.5, 0.0049, 0.0013], ["Si", 0.6657, 0.3344, 0.0006], ["Si", 0.8257, 0.6599, 0.0011], ["Si", 0.8283, 0.1661, 0.9993], ["C", 0.1645, 0.6629, 0.0139], ["C", 0.3315, 0.9976, 0.0148], ["C", 0.1645, 0.1688, 0.0137], ["C", 0.3328, 0.5039, 0.015], ["C", 0.5078, 0.841, 0.0141], ["C", 0.5007, 0.3344, 0.0134], ["C", 0.6637, 0.6656, 0.0139], ["C", 0.8366, 0.0026, 0.0122], ["C", 0.667, 0.1706, 0.0141], ["C", 0.8314, 0.4983, 0.0135], ["C", 0.9976, 0.8293, 0.0125], ["C", 0.9972, 0.3282, 0.0139], ["Si", 0.1662, 0.6661, 0.055], ["Si", 0.3328, 0.999, 0.0552], ["Si", 0.1653, 0.1668, 0.0548], ["Si", 0.3331, 0.5007, 0.0554], ["Si", 0.502, 0.835, 0.055], ["Si", 0.5006, 0.3335, 0.055], ["Si", 0.666, 0.6669, 0.055], ["Si", 0.8344, 0.0011, 0.0543], ["Si", 0.6669, 0.1678, 0.0552], ["Si", 0.8327, 0.4996, 0.0552], ["Si", 0.9997, 0.8327, 0.0545], ["Si", 0.9997, 0.3317, 0.055], ["C", 0.1667, 0.5, 0.0683], ["C", 0.3333, 0.8333, 0.0683], ["C", 0.1667, 1.0, 0.0683], ["C", 0.3333, 0.3333, 0.0683], ["C", 0.5, 0.6667, 0.0683], ["C", 0.5, 0.1667, 0.0683], ["C", 0.6667, 0.5, 0.0683], ["C", 0.8333, 0.8333, 0.0683], ["C", 0.6667, 1.0, 0.0683], ["C", 0.8333, 0.3333, 0.0683], ["C", 0.0, 0.6667, 0.0683], ["C", 0.0, 0.1667, 0.0683], ["Si", 0.1667, 0.5, 0.1095], ["Si", 0.3333, 0.8333, 0.1095], ["Si", 0.1667, 1.0, 0.1095], ["Si", 0.3333, 0.3333, 0.1095], ["Si", 0.5, 0.6667, 0.1095], ["Si", 0.5, 0.1667, 0.1095], ["Si", 0.6667, 0.5, 0.1095], ["Si", 0.8333, 0.8333, 0.1095], ["Si", 0.6667, 1.0, 0.1095], ["Si", 0.8333, 0.3333, 0.1095], ["Si", 0.0, 0.6667, 0.1095], ["Si", 0.0, 0.1667, 0.1095], ["C", 0.1667, 0.6667, 0.1232], ["C", 0.3333, 0.0, 0.1232], ["C", 0.1667, 0.1667, 0.1232], ["C", 0.3333, 0.5, 0.1232], ["C", 0.5, 0.8333, 0.1232], ["C", 0.5, 0.3333, 0.1232], ["C", 0.6667, 0.6667, 0.1232], ["C", 0.8333, 0.0, 0.1232], ["C", 0.6667, 0.1667, 0.1232], ["C", 0.8333, 0.5, 0.1232], ["C", 0.0, 0.8333, 0.1232], ["C", 0.0, 0.3333, 0.1232], ["Si", 0.1667, 0.6667, 0.1642], ["Si", 0.3333, 0.0, 0.1642], ["Si", 0.1667, 0.1667, 0.1642], ["Si", 0.3333, 0.5, 0.1642], ["Si", 0.5, 0.8333, 0.1642], ["Si", 0.5, 0.3333, 0.1642], ["Si", 0.6667, 0.6667, 0.1642], ["Si", 0.8333, 0.0, 0.1642], ["Si", 0.6667, 0.1667, 0.1642], ["Si", 0.8333, 0.5, 0.1642], ["Si", 0.0, 0.8333, 0.1642], ["Si", 0.0, 0.3333, 0.1642], ["C", 1.0, 0.5, 0.1778], ["C", 0.1667, 0.8333, 0.1778], ["C", 0.0, 0.0, 0.1778], ["C", 0.1667, 0.3333, 0.1778], ["C", 0.3333, 0.6667, 0.1778], ["C", 0.3333, 0.1667, 0.1778], ["C", 0.5, 0.5, 0.1778], ["C", 0.6667, 0.8333, 0.1778], ["C", 0.5, 1.0, 0.1778], ["C", 0.6667, 0.3333, 0.1778], ["C", 0.8333, 0.6667, 0.1778], ["C", 0.8333, 0.1667, 0.1778], ["Si", 1.0, 0.5, 0.219], ["Si", 0.1667, 0.8333, 0.219], ["Si", 0.0, 0.0, 0.219], ["Si", 0.1667, 0.3333, 0.219], ["Si", 0.3333, 0.6667, 0.219], ["Si", 0.3333, 0.1667, 0.219], ["Si", 0.5, 0.5, 0.219], ["Si", 0.6667, 0.8333, 0.219], ["Si", 0.5, 1.0, 0.219], ["Si", 0.6667, 0.3333, 0.219], ["Si", 0.8333, 0.6667, 0.219], ["Si", 0.8333, 0.1667, 0.219], ["C", 0.1667, 0.6667, 0.2327], ["C", 0.3333, 0.0, 0.2327], ["C", 0.1667, 0.1667, 0.2327], ["C", 0.3333, 0.5, 0.2327], ["C", 0.5, 0.8333, 0.2327], ["C", 0.5, 0.3333, 0.2327], ["C", 0.6667, 0.6667, 0.2327], ["C", 0.8333, 0.0, 0.2327], ["C", 0.6667, 0.1667, 0.2327], ["C", 0.8333, 0.5, 0.2327], ["C", 0.0, 0.8333, 0.2327], ["C", 0.0, 0.3333, 0.2327], ["H", 0.1667, 0.6667, 0.2559], ["H", 0.3333, 0.0, 0.2559], ["H", 0.1667, 0.1667, 0.2559], ["H", 0.3333, 0.5, 0.2559], ["H", 0.5, 0.8333, 0.2559], ["H", 0.5, 0.3333, 0.2559], ["H", 0.6667, 0.6667, 0.2559], ["H", 0.8333, 0.0, 0.2559], ["H", 0.6667, 0.1667, 0.2559], ["H", 0.8333, 0.5, 0.2559], ["H", 0.0, 0.8333, 0.2559], ["H", 0.0, 0.3333, 0.2559], ["O", 0.3386, 0.3013, 0.9218], ["Si", 0.4156, 0.9855, 0.9013], ["O", 0.1359, 0.1696, 0.7384], ["N", 0.5059, 0.2336, 0.6975], ["N", 0.5401, 0.5467, 0.636], ["O", 0.0815, 0.8819, 0.7349], ["Si", 0.6818, 0.9378, 0.83], ["O", 0.6988, 0.8364, 0.9643], ["N", 0.6403, 0.0578, 0.8504], ["O", 0.1657, 0.5208, 0.876], ["O", 0.6768, 0.455, 0.8253], ["N", 0.3582, 0.9959, 0.8666], ["Si", 0.9201, 0.6921, 0.8966], ["Si", 0.7336, 0.4965, 0.9385], ["Si", 0.1656, 0.9264, 0.8639], ["N", 0.9825, 0.9369, 0.7809], ["O", 0.7953, 0.1643, 0.963], ["O", 0.6784, 0.3363, 0.9596], ["Al", 0.2647, 0.2819, 0.662], ["Si", 0.9055, 0.406, 0.7165], ["O", 0.2608, 0.0654, 0.786], ["Si", 0.4516, 0.4253, 0.8978], ["N", 0.6985, 0.3633, 0.6347], ["Si", 0.4785, 0.0428, 0.8384], ["O", 0.9924, 0.315, 0.7241], ["O", 0.8337, 0.0583, 0.8921], ["Si", 0.0202, 0.1834, 0.7152], ["Si", 0.5973, 0.7864, 0.7677], ["Al", 0.8905, 0.822, 0.6572], ["N", 0.9691, 0.5756, 0.7258], ["Si", 0.8514, 0.355, 0.6471], ["O", 0.8195, 0.6198, 0.869], ["Si", 0.961, 0.7224, 0.7181], ["O", 0.2377, 0.666, 0.8223], ["O", 0.2452, 0.764, 0.6749], ["O", 0.9556, 0.5745, 0.8259], ["O", 0.7469, 0.2983, 0.7326], ["O", 0.0125, 0.3197, 0.9169], ["O", 0.9761, 0.0112, 0.6332], ["Si", 0.5898, 0.2808, 0.7315], ["O", 0.6725, 0.5127, 0.6803], ["N", 0.9919, 0.7796, 0.6825], ["N", 0.3571, 0.1933, 0.6407], ["N", 0.1654, 0.5908, 0.9294], ["Al", 0.8388, 0.8288, 0.9472], ["O", 0.4605, 0.7303, 0.6685], ["N", 0.3695, 0.8123, 0.9114], ["O", 0.3171, 0.0335, 0.9188], ["N", 0.3879, 0.83, 0.6221], ["O", 0.0586, 0.2427, 0.8641], ["Si", 0.8118, 0.8267, 0.793], ["Si", 0.7374, 0.1362, 0.8821], ["O", 0.8698, 0.3671, 0.6812], ["Si", 0.6526, 0.153, 0.9464], ["O", 0.5728, 0.4275, 0.7324], ["N", 0.732, 0.8048, 0.6772], ["Si", 0.7557, 0.8337, 0.7136], ["Si", 0.2856, 0.6205, 0.9019], ["O", 0.4215, 0.3456, 0.8015], ["O", 0.2536, 0.008, 0.6825], ["O", 0.5141, 0.0379, 0.9656], ["Si", 0.0289, 0.358, 0.8817], ["Si", 0.4143, 0.1181, 0.6696], ["O", 0.7947, 0.637, 0.9639], ["Si", 0.5934, 0.7223, 0.6533], ["O", 0.8412, 0.9743, 0.8429], ["Si", 0.026, 0.9935, 0.7439], ["N", 0.0742, 0.1946, 0.6797], ["Si", 0.8207, 0.5989, 0.8343], ["Si", 0.2696, 0.7547, 0.9441], ["O", 0.4329, 0.7228, 0.78], ["Si", 0.5248, 0.4056, 0.6981], ["Si", 0.9579, 0.0675, 0.8681], ["O", 0.6569, 0.8403, 0.6268], ["O", 0.4875, 0.1886, 0.8225], ["Si", 0.5066, 0.3645, 0.8326], ["N", 0.8928, 0.0019, 0.7239], ["O", 0.154, 0.3071, 0.632], ["O", 0.8104, 0.7262, 0.7266], ["O", 0.5244, 0.7817, 0.8362], ["N", 0.1808, 0.3745, 0.9629], ["N", 0.8569, 0.1967, 0.6351], ["N", 0.7127, 0.9202, 0.7942], ["Si", 0.0735, 0.4286, 0.9441], ["O", 0.9931, 0.49, 0.6309], ["O", 0.472, 0.4882, 0.9662], ["Si", 0.4173, 0.2015, 0.7883], ["O", 0.6086, 0.4784, 0.9173], ["O", 0.3612, 0.7148, 0.9679], ["O", 0.1445, 0.8597, 0.633], ["O", 0.3141, 0.1586, 0.968], ["O", 0.8574, 0.3078, 0.8754], ["O", 0.6767, 0.693, 0.7754], ["Si", 0.1549, 0.8464, 0.6688], ["Si", 0.9935, 0.1701, 0.6477], ["N", 0.4535, 0.3834, 0.8641], ["N", 0.6126, 0.113, 0.9102], ["O", 0.8281, 0.7406, 0.8206], ["O", 0.0897, 0.7876, 0.887], ["O", 0.9714, 0.456, 0.967], ["N", 0.8288, 0.671, 0.6316], ["O", 0.8806, 0.5563, 0.9196], ["O", 0.01, 0.9735, 0.9625], ["O", 0.3812, 0.4035, 0.6876], ["O", 0.0776, 0.0149, 0.8723], ["Al", 0.2072, 0.0068, 0.9476], ["O", 0.6127, 0.8121, 0.733], ["Si", 0.1197, 0.9125, 0.793], ["Si", 0.4038, 0.7663, 0.8118], ["Si", 0.6863, 0.517, 0.6454], ["N", 0.388, 0.5427, 0.9119], ["O", 0.4305, 0.9327, 0.811], ["O", 0.8756, 0.7984, 0.9131], ["Si", 0.3374, 0.4261, 0.9424], ["Si", 0.1113, 0.705, 0.8156], ["N", 0.1851, 0.8341, 0.9623], ["Si", 0.3997, 0.8359, 0.6585], ["N", 0.1291, 0.8668, 0.8294], ["O", 0.4866, 0.0145, 0.6634], ["O", 0.1177, 0.7631, 0.7827], ["O", 0.5127, 0.1999, 0.7622]]}, "structure_after_r2scan": {"lattice_angstrom": [[9.228, 5.328, 0.0], [-9.228, 5.328, 0.0], [0.0, 0.0, 45.997]], "sites_fractional": [["Si", 0.9993, 0.5002, 0.595], ["Si", 0.1635, 0.8369, 0.5977], ["Si", 0.9966, 0.0001, 0.5953], ["Si", 0.1664, 0.333, 0.5955], ["Si", 0.3405, 0.6902, 0.5943], ["Si", 0.3406, 0.1713, 0.6019], ["Si", 0.5065, 0.5119, 0.5979], ["Si", 0.666, 0.8328, 0.5916], ["Si", 0.4833, 0.9721, 0.5955], ["Si", 0.6686, 0.3343, 0.5967], ["Si", 0.8329, 0.667, 0.5948], ["Si", 0.8325, 0.1672, 0.5963], ["C", 0.1629, 0.6694, 0.5826], ["C", 0.3322, 0.0031, 0.5841], ["C", 0.1703, 0.1668, 0.584], ["C", 0.334, 0.5075, 0.5857], ["C", 0.5063, 0.8331, 0.5765], ["C", 0.5011, 0.338, 0.5848], ["C", 0.668, 0.6677, 0.5801], ["C", 0.8344, 0.0036, 0.5816], ["C", 0.6598, 0.1593, 0.585], ["C", 0.8336, 0.4992, 0.5811], ["C", 0.999, 0.8361, 0.5823], ["C", 0.0009, 0.3334, 0.5817], ["Si", 0.1655, 0.6672, 0.5414], ["Si", 0.3333, 0.0016, 0.5422], ["Si", 0.168, 0.1659, 0.542], ["Si", 0.3339, 0.5021, 0.5421], ["Si", 0.501, 0.8334, 0.5383], ["Si", 0.5001, 0.3342, 0.5425], ["Si", 0.6664, 0.6659, 0.5404], ["Si", 0.8338, 0.0011, 0.5407], ["Si", 0.6646, 0.1644, 0.5422], ["Si", 0.8331, 0.4999, 0.5409], ["Si", 0.9999, 0.8339, 0.5413], ["Si", 0.0001, 0.3331, 0.541], ["C", 0.1667, 0.5, 0.5275], ["C", 0.3333, 0.8333, 0.5275], ["C", 0.1667, 1.0, 0.5275], ["C", 0.3333, 0.3333, 0.5275], ["C", 0.5, 0.6667, 0.5275], ["C", 0.5, 0.1667, 0.5275], ["C", 0.6667, 0.5, 0.5275], ["C", 0.8333, 0.8333, 0.5275], ["C", 0.6667, 1.0, 0.5275], ["C", 0.8333, 0.3333, 0.5275], ["C", 0.0, 0.6667, 0.5275], ["C", 0.0, 0.1667, 0.5275], ["Si", 0.1667, 0.5, 0.4863], ["Si", 0.3333, 0.8333, 0.4863], ["Si", 0.1667, 1.0, 0.4863], ["Si", 0.3333, 0.3333, 0.4863], ["Si", 0.5, 0.6667, 0.4863], ["Si", 0.5, 0.1667, 0.4863], ["Si", 0.6667, 0.5, 0.4863], ["Si", 0.8333, 0.8333, 0.4863], ["Si", 0.6667, 1.0, 0.4863], ["Si", 0.8333, 0.3333, 0.4863], ["Si", 0.0, 0.6667, 0.4863], ["Si", 0.0, 0.1667, 0.4863], ["C", 0.1667, 0.6667, 0.4726], ["C", 0.3333, 0.0, 0.4726], ["C", 0.1667, 0.1667, 0.4726], ["C", 0.3333, 0.5, 0.4726], ["C", 0.5, 0.8333, 0.4726], ["C", 0.5, 0.3333, 0.4726], ["C", 0.6667, 0.6667, 0.4726], ["C", 0.8333, 0.0, 0.4726], ["C", 0.6667, 0.1667, 0.4726], ["C", 0.8333, 0.5, 0.4726], ["C", 0.0, 0.8333, 0.4726], ["C", 0.0, 0.3333, 0.4726], ["Si", 0.1667, 0.6667, 0.4315], ["Si", 0.3333, 0.0, 0.4315], ["Si", 0.1667, 0.1667, 0.4315], ["Si", 0.3333, 0.5, 0.4315], ["Si", 0.5, 0.8333, 0.4315], ["Si", 0.5, 0.3333, 0.4315], ["Si", 0.6667, 0.6667, 0.4315], ["Si", 0.8333, 0.0, 0.4315], ["Si", 0.6667, 0.1667, 0.4315], ["Si", 0.8333, 0.5, 0.4315], ["Si", 0.0, 0.8333, 0.4315], ["Si", 0.0, 0.3333, 0.4315], ["C", 1.0, 0.5, 0.418], ["C", 0.1667, 0.8333, 0.418], ["C", 0.0, 0.0, 0.418], ["C", 0.1667, 0.3333, 0.418], ["C", 0.3333, 0.6667, 0.418], ["C", 0.3333, 0.1667, 0.418], ["C", 0.5, 0.5, 0.418], ["C", 0.6667, 0.8333, 0.418], ["C", 0.5, 1.0, 0.418], ["C", 0.6667, 0.3333, 0.418], ["C", 0.8333, 0.6667, 0.418], ["C", 0.8333, 0.1667, 0.418], ["Si", 1.0, 0.5, 0.3768], ["Si", 0.1667, 0.8333, 0.3768], ["Si", 0.0, 0.0, 0.3768], ["Si", 0.1667, 0.3333, 0.3768], ["Si", 0.3333, 0.6667, 0.3768], ["Si", 0.3333, 0.1667, 0.3768], ["Si", 0.5, 0.5, 0.3768], ["Si", 0.6667, 0.8333, 0.3768], ["Si", 0.5, 1.0, 0.3768], ["Si", 0.6667, 0.3333, 0.3768], ["Si", 0.8333, 0.6667, 0.3768], ["Si", 0.8333, 0.1667, 0.3768], ["C", 0.1667, 0.6667, 0.3631], ["C", 0.3333, 0.0, 0.3631], ["C", 0.1667, 0.1667, 0.3631], ["C", 0.3333, 0.5, 0.3631], ["C", 0.5, 0.8333, 0.3631], ["C", 0.5, 0.3333, 0.3631], ["C", 0.6667, 0.6667, 0.3631], ["C", 0.8333, 0.0, 0.3631], ["C", 0.6667, 0.1667, 0.3631], ["C", 0.8333, 0.5, 0.3631], ["C", 0.0, 0.8333, 0.3631], ["C", 0.0, 0.3333, 0.3631], ["H", 0.1667, 0.6667, 0.3398], ["H", 0.3333, 0.0, 0.3398], ["H", 0.1667, 0.1667, 0.3398], ["H", 0.3333, 0.5, 0.3398], ["H", 0.5, 0.8333, 0.3398], ["H", 0.5, 0.3333, 0.3398], ["H", 0.6667, 0.6667, 0.3398], ["H", 0.8333, 0.0, 0.3398], ["H", 0.6667, 0.1667, 0.3398], ["H", 0.8333, 0.5, 0.3398], ["H", 0.0, 0.8333, 0.3398], ["H", 0.0, 0.3333, 0.3398], ["Si", 0.9966, 0.491, 0.0012], ["Si", 0.1674, 0.8261, 0.9989], ["Si", 0.0034, 0.9974, 0.9988], ["Si", 0.1683, 0.3375, 0.9996], ["Si", 0.3381, 0.6719, 0.0016], ["Si", 0.3298, 0.1624, 0.0017], ["Si", 0.4928, 0.4968, 0.0007], ["Si", 0.6702, 0.8321, 0.9987], ["Si", 0.4994, 0.0019, 0.001], ["Si", 0.6651, 0.3318, 0.0], ["Si", 0.825, 0.6573, 0.0007], ["Si", 0.8278, 0.1637, 0.999], ["C", 0.164, 0.6607, 0.0137], ["C", 0.3311, 0.9954, 0.0145], ["C", 0.1643, 0.1667, 0.0135], ["C", 0.3325, 0.5017, 0.0148], ["C", 0.5069, 0.838, 0.0138], ["C", 0.4999, 0.3319, 0.0131], ["C", 0.6629, 0.6629, 0.0136], ["C", 0.8361, 0.0004, 0.012], ["C", 0.6663, 0.1682, 0.0139], ["C", 0.8312, 0.4962, 0.0133], ["C", 0.9972, 0.8271, 0.0122], ["C", 0.9969, 0.3262, 0.0138], ["Si", 0.1661, 0.6656, 0.0548], ["Si", 0.3328, 0.9986, 0.055], ["Si", 0.1651, 0.1665, 0.0546], ["Si", 0.333, 0.5003, 0.0552], ["Si", 0.5019, 0.8345, 0.0548], ["Si", 0.5005, 0.333, 0.0547], ["Si", 0.6656, 0.6662, 0.0547], ["Si", 0.8344, 0.0008, 0.0541], ["Si", 0.6667, 0.1674, 0.055], ["Si", 0.8326, 0.4992, 0.055], ["Si", 0.9995, 0.8322, 0.0542], ["Si", 0.9996, 0.3312, 0.0548], ["C", 0.1667, 0.5, 0.0683], ["C", 0.3333, 0.8333, 0.0683], ["C", 0.1667, 1.0, 0.0683], ["C", 0.3333, 0.3333, 0.0683], ["C", 0.5, 0.6667, 0.0683], ["C", 0.5, 0.1667, 0.0683], ["C", 0.6667, 0.5, 0.0683], ["C", 0.8333, 0.8333, 0.0683], ["C", 0.6667, 1.0, 0.0683], ["C", 0.8333, 0.3333, 0.0683], ["C", 0.0, 0.6667, 0.0683], ["C", 0.0, 0.1667, 0.0683], ["Si", 0.1667, 0.5, 0.1095], ["Si", 0.3333, 0.8333, 0.1095], ["Si", 0.1667, 1.0, 0.1095], ["Si", 0.3333, 0.3333, 0.1095], ["Si", 0.5, 0.6667, 0.1095], ["Si", 0.5, 0.1667, 0.1095], ["Si", 0.6667, 0.5, 0.1095], ["Si", 0.8333, 0.8333, 0.1095], ["Si", 0.6667, 1.0, 0.1095], ["Si", 0.8333, 0.3333, 0.1095], ["Si", 0.0, 0.6667, 0.1095], ["Si", 0.0, 0.1667, 0.1095], ["C", 0.1667, 0.6667, 0.1232], ["C", 0.3333, 0.0, 0.1232], ["C", 0.1667, 0.1667, 0.1232], ["C", 0.3333, 0.5, 0.1232], ["C", 0.5, 0.8333, 0.1232], ["C", 0.5, 0.3333, 0.1232], ["C", 0.6667, 0.6667, 0.1232], ["C", 0.8333, 0.0, 0.1232], ["C", 0.6667, 0.1667, 0.1232], ["C", 0.8333, 0.5, 0.1232], ["C", 0.0, 0.8333, 0.1232], ["C", 0.0, 0.3333, 0.1232], ["Si", 0.1667, 0.6667, 0.1642], ["Si", 0.3333, 0.0, 0.1642], ["Si", 0.1667, 0.1667, 0.1642], ["Si", 0.3333, 0.5, 0.1642], ["Si", 0.5, 0.8333, 0.1642], ["Si", 0.5, 0.3333, 0.1642], ["Si", 0.6667, 0.6667, 0.1642], ["Si", 0.8333, 0.0, 0.1642], ["Si", 0.6667, 0.1667, 0.1642], ["Si", 0.8333, 0.5, 0.1642], ["Si", 0.0, 0.8333, 0.1642], ["Si", 0.0, 0.3333, 0.1642], ["C", 1.0, 0.5, 0.1778], ["C", 0.1667, 0.8333, 0.1778], ["C", 0.0, 0.0, 0.1778], ["C", 0.1667, 0.3333, 0.1778], ["C", 0.3333, 0.6667, 0.1778], ["C", 0.3333, 0.1667, 0.1778], ["C", 0.5, 0.5, 0.1778], ["C", 0.6667, 0.8333, 0.1778], ["C", 0.5, 1.0, 0.1778], ["C", 0.6667, 0.3333, 0.1778], ["C", 0.8333, 0.6667, 0.1778], ["C", 0.8333, 0.1667, 0.1778], ["Si", 1.0, 0.5, 0.219], ["Si", 0.1667, 0.8333, 0.219], ["Si", 0.0, 0.0, 0.219], ["Si", 0.1667, 0.3333, 0.219], ["Si", 0.3333, 0.6667, 0.219], ["Si", 0.3333, 0.1667, 0.219], ["Si", 0.5, 0.5, 0.219], ["Si", 0.6667, 0.8333, 0.219], ["Si", 0.5, 1.0, 0.219], ["Si", 0.6667, 0.3333, 0.219], ["Si", 0.8333, 0.6667, 0.219], ["Si", 0.8333, 0.1667, 0.219], ["C", 0.1667, 0.6667, 0.2327], ["C", 0.3333, 0.0, 0.2327], ["C", 0.1667, 0.1667, 0.2327], ["C", 0.3333, 0.5, 0.2327], ["C", 0.5, 0.8333, 0.2327], ["C", 0.5, 0.3333, 0.2327], ["C", 0.6667, 0.6667, 0.2327], ["C", 0.8333, 0.0, 0.2327], ["C", 0.6667, 0.1667, 0.2327], ["C", 0.8333, 0.5, 0.2327], ["C", 0.0, 0.8333, 0.2327], ["C", 0.0, 0.3333, 0.2327], ["H", 0.1667, 0.6667, 0.2559], ["H", 0.3333, 0.0, 0.2559], ["H", 0.1667, 0.1667, 0.2559], ["H", 0.3333, 0.5, 0.2559], ["H", 0.5, 0.8333, 0.2559], ["H", 0.5, 0.3333, 0.2559], ["H", 0.6667, 0.6667, 0.2559], ["H", 0.8333, 0.0, 0.2559], ["H", 0.6667, 0.1667, 0.2559], ["H", 0.8333, 0.5, 0.2559], ["H", 0.0, 0.8333, 0.2559], ["H", 0.0, 0.3333, 0.2559], ["O", 0.3372, 0.2934, 0.9217], ["Si", 0.4136, 0.9766, 0.901], ["O", 0.1315, 0.1546, 0.738], ["N", 0.4991, 0.2223, 0.6971], ["N", 0.537, 0.5401, 0.6355], ["O", 0.0749, 0.8669, 0.734], ["Si", 0.6813, 0.9261, 0.8297], ["O", 0.6987, 0.8339, 0.9639], ["N", 0.639, 0.0458, 0.85], ["O", 0.1633, 0.5116, 0.8757], ["O", 0.6748, 0.4393, 0.8254], ["N", 0.3559, 0.984, 0.8663], ["Si", 0.9165, 0.6822, 0.8966], ["Si", 0.7305, 0.4909, 0.9385], ["Si", 0.163, 0.9147, 0.8638], ["N", 0.9782, 0.92, 0.7806], ["O", 0.7952, 0.1598, 0.9627], ["O", 0.6765, 0.3332, 0.9596], ["Al", 0.2586, 0.2714, 0.6622], ["Si", 0.8991, 0.3914, 0.7163], ["O", 0.2568, 0.0491, 0.7852], ["Si", 0.449, 0.415, 0.8972], ["N", 0.696, 0.3578, 0.6342], ["Si", 0.4758, 0.028, 0.8383], ["O", 0.9849, 0.2994, 0.7238], ["O", 0.8316, 0.0475, 0.8917], ["Si", 0.0148, 0.169, 0.7154], ["Si", 0.5933, 0.7699, 0.7679], ["Al", 0.8854, 0.813, 0.6573], ["N", 0.9632, 0.5615, 0.7248], ["Si", 0.8475, 0.3475, 0.647], ["O", 0.8153, 0.6071, 0.8693], ["Si", 0.9542, 0.7075, 0.7174], ["O", 0.2363, 0.6527, 0.8226], ["O", 0.2389, 0.7525, 0.6738], ["O", 0.9544, 0.5614, 0.8268], ["O", 0.7391, 0.2824, 0.7316], ["O", 0.0088, 0.3125, 0.9167], ["O", 0.9718, 0.0037, 0.6328], ["Si", 0.5827, 0.2665, 0.7313], ["O", 0.6652, 0.5016, 0.6803], ["N", 0.9851, 0.7644, 0.6817], ["N", 0.3527, 0.1861, 0.6403], ["N", 0.1625, 0.5832, 0.9288], ["Al", 0.8378, 0.8249, 0.9467], ["O", 0.455, 0.7217, 0.6676], ["N", 0.3658, 0.8029, 0.9108], ["O", 0.316, 0.0262, 0.9183], ["N", 0.3875, 0.8244, 0.6214], ["O", 0.0576, 0.2329, 0.8642], ["Si", 0.8083, 0.8104, 0.7932], ["Si", 0.7362, 0.1257, 0.8815], ["O", 0.8655, 0.3557, 0.6809], ["Si", 0.6517, 0.143, 0.9459], ["O", 0.5659, 0.413, 0.7326], ["N", 0.727, 0.7965, 0.6769], ["Si", 0.7499, 0.8199, 0.7135], ["Si", 0.2827, 0.6116, 0.9016], ["O", 0.4184, 0.3301, 0.8014], ["O", 0.2458, 0.9968, 0.6816], ["O", 0.5136, 0.0313, 0.9652], ["Si", 0.0269, 0.3482, 0.8814], ["Si", 0.4067, 0.108, 0.6693], ["O", 0.7923, 0.633, 0.9635], ["Si", 0.5888, 0.7139, 0.653], ["O", 0.8421, 0.9656, 0.8423], ["Si", 0.0211, 0.9786, 0.7438], ["N", 0.0686, 0.1833, 0.6796], ["Si", 0.8179, 0.584, 0.8347], ["Si", 0.2658, 0.7473, 0.9436], ["O", 0.4292, 0.705, 0.7805], ["Si", 0.5182, 0.394, 0.6984], ["Si", 0.9569, 0.0574, 0.8679], ["O", 0.6527, 0.8319, 0.6265], ["O", 0.4841, 0.1728, 0.8222], ["Si", 0.5045, 0.3492, 0.8324], ["N", 0.8883, 0.9875, 0.7236], ["O", 0.1498, 0.2983, 0.632], ["O", 0.803, 0.7102, 0.7255], ["O", 0.5249, 0.7696, 0.8364], ["N", 0.1796, 0.3695, 0.9624], ["N", 0.8536, 0.1902, 0.6346], ["N", 0.7094, 0.9045, 0.794], ["Si", 0.0707, 0.4219, 0.9439], ["O", 0.9886, 0.4825, 0.6305], ["O", 0.4709, 0.4838, 0.9657], ["Si", 0.4128, 0.1855, 0.7881], ["O", 0.6069, 0.4716, 0.9168], ["O", 0.3583, 0.7089, 0.9674], ["O", 0.1403, 0.8507, 0.6324], ["O", 0.3122, 0.1523, 0.9675], ["O", 0.8558, 0.297, 0.8744], ["O", 0.6746, 0.6777, 0.7751], ["Si", 0.1484, 0.8348, 0.6682], ["Si", 0.9882, 0.1619, 0.6478], ["N", 0.4496, 0.3683, 0.8639], ["N", 0.6118, 0.1042, 0.9098], ["O", 0.8253, 0.7251, 0.8208], ["O", 0.0859, 0.7759, 0.8869], ["O", 0.9706, 0.452, 0.9667], ["N", 0.8237, 0.6632, 0.6313], ["O", 0.8769, 0.5471, 0.9197], ["O", 0.0095, 0.9702, 0.9619], ["O", 0.3762, 0.3942, 0.6875], ["O", 0.0763, 0.0048, 0.8719], ["Al", 0.2061, 0.0016, 0.947], ["O", 0.6068, 0.7961, 0.7332], ["Si", 0.1158, 0.8971, 0.7931], ["Si", 0.4024, 0.7516, 0.8121], ["Si", 0.6819, 0.5095, 0.6456], ["N", 0.3841, 0.5322, 0.911], ["O", 0.4298, 0.9184, 0.8108], ["O", 0.8732, 0.7903, 0.9129], ["Si", 0.3361, 0.4191, 0.942], ["Si", 0.1098, 0.6915, 0.8162], ["N", 0.1828, 0.8287, 0.9617], ["Si", 0.3946, 0.8274, 0.6579], ["N", 0.128, 0.8542, 0.8295], ["O", 0.48, 0.0055, 0.6627], ["O", 0.1141, 0.7471, 0.7831], ["O", 0.5076, 0.1834, 0.7619]]}, "definitions": "The barrier for holes is the channel's valence edge less the insulator's, and that for electrons is the insulator's conduction edge less the channel's. By our own rule, the glass's valence edge passes over one filled level for every 20 anions, which in oxides usually puts it 0.2 to 0.7 eV under the highest, and with nitrogen can put it further. Its conduction edge passes over up to as many empty levels that are spread over fewer than ten atoms.", "run_times": ["r²SCAN and HSE06 on the channel's crystal (8 atoms): 8 s on 16 vCPUs (Intel Xeon).", "melt, quench and vibrations of the glass with PET-MAD, 6 runs (121 atoms): 1,968 to 2,342 s each on 4 vCPUs (AMD EPYC).", "r²SCAN relaxation of the glass in the DFT code, 6 runs (121 atoms): 79 to 375 s each on 16 vCPUs (AMD EPYC, Intel Xeon).", "levels of the glass in the DFT code, once with HSE06 and twice with dielectric-dependent PBE0, 6 runs (121 atoms): 205 to 461 s each on 16 vCPUs (AMD EPYC, Intel Xeon).", "melt and quench of the insulator on the channel with PET-MAD, 10 runs (289 atoms): 1,358 to 1,870 s each on 16 vCPUs (AMD EPYC).", "r²SCAN relaxation of the stack in the DFT code, 10 runs (385 atoms): 147 to 444 s each on 16 vCPUs (AMD EPYC, Intel Xeon)."]}